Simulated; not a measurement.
{"formula": "CaZnO2", "space_group": "P3_121", "property": "dielectric response", "method": {"name": "r²SCAN perturbation theory, at 0 K", "program": "dft", "known_error": "In our tests against measurements, in r²SCAN, electronic permittivities of main-group and closed-shell compounds were typically 4% too high (65 crystals)."}, "notes": ["The indices and the reflectance, at normal incidence, hold well below the gap and above the vibrations, and the polarisability is by Clausius and Mossotti's relation. A single permittivity is a mean over directions, and the single index and the reflectance follow from the mean electronic permittivity. The principal indices are listed lowest first, and the birefringence is their spread.", "Tensors have x along a and y in the plane of a and b, and a Born tensor is that of the atom at its site's listed position, with a row for each direction of the field.", "The listed frequencies are harmonic, at Γ and transverse, with each degenerate set given once. Stability away from Γ wasn't calculated.", "The remaining notes are on the crystal's structure and ground state.", "The gap in r²SCAN is typically 20 to 30% too narrow, by our tests."], "caution": "Some of these results are doubtful; see the notes after them.", "values": {"static_permittivity": null, "electronic_permittivity": 3.63, "ionic_permittivity": null, "refractive_index": 1.91, "principal_refractive_indices": [1.903, 1.903, 1.909], "birefringence": 0.006, "reflectance_below_the_gap": 0.097, "electronic_polarisability_Å3_per_formula_unit": 6.13, "static_permittivity_tensor": null, "electronic_permittivity_tensor": [[3.62, 0, 0], [0, 3.62, 0], [0, 0, 3.65]], "born_charges_e": [{"site": "Ca", "mean": 2.35, "tensor": [[2.16, 0, 0], [0, 2.55, -0.18], [0, -0.1, 2.33]]}, {"site": "Zn", "mean": 1.9, "tensor": [[1.78, 0, 0], [0, 2.04, -0.02], [0, -0.24, 1.89]]}, {"site": "O", "mean": -2.13, "tensor": [[-2.06, -0.35, 0.17], [-0.22, -2.21, 0.18], [0.1, 0.24, -2.11]]}], "infrared_active_frequencies_cm-1": [24, 144, 179, 186, 193, 245, 249, 273, 306, 313, 340, 349, 365, 405, 519, 579, 627], "permittivity_that_each_adds": null, "other_optical_frequencies_cm-1": [139, 208, 338, 361, 524], "highest_polar_longitudinal_frequency_cm-1": 631}, "structure": {"cell": {"a": 5.466, "c": 6.373}, "sites": [["Ca", "3a", 0.355, 0, "1/3"], ["Zn", "3b", 0.395, 0, "5/6"], ["O", "6c", 0.0662, 0.6669, 0.9332]], "relaxed_in": "r²SCAN", "starting_structure": "a calculated one from the Alexandria database"}, "ground_state": {"method": "r²SCAN", "program": "dft", "energy_above_hull_meV_per_atom": 92, "magnetic_order": "none"}, "notes_on_the_results": {"notes": ["The static permittivity is too unsure to count as a result. A polar vibration, at 24 cm⁻¹, is too near zero to tell whether the crystal would distort, since for such a vibration a real frequency under 24 cm⁻¹ can't be told from an imaginary one. As calculated, the static permittivity would be 53.9 in the plane of a and b and 11.5 along c, with a mean of 39.8. The polar vibrations' mean frequency, weighted by what each adds and taken over inverse squares, is only roughly 26 cm⁻¹.", "The lowest optical vibration's kinetic energy is 46% Ca, 29% O and 25% Zn, and the highest one's 96% O.", "The stiffness against its softest strain is too small, or too uncertain, to tell whether the structure is mechanically stable.", "The remaining notes are on the crystal's structure and ground state.", "Another structure of this formula, one built by analogy with a form of SrZnO₂, in space group Pnma, lies 58 meV per atom below the crystal."]}, "run_times": {"this_property": ["r²SCAN DFPT Γ-point phonons, permittivity and Born charges with their ground state (12 atoms, 5×5×5 k-mesh, further k-points of its own for the field's response): 44 s on 16 vCPUs (Intel Xeon)."]}}